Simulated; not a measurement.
{"formula": "Li2O2", "space_group": "Pnma", "property": "band gap under pressure", "method": {"name": "r²SCAN, from cells of slightly less and more volume with the shape and atoms relaxed, at 0 K", "program": "dft", "known_error": "In our tests of r²SCAN on nine mostly stiff crystals without moments, the gap's dE/d ln V was on average 1.0 eV from the measured one and its dE/dP 7 meV per GPa, though a soft crystal's error per GPa can be many times that."}, "notes": ["The remaining notes are on the crystal's structure and ground state.", "The gap in r²SCAN is typically 20 to 30% too narrow, by our tests."], "caution": "Some of these results are doubtful; see the notes after them.", "values": {"gap_slope_with_pressure_meV_per_GPa": 5.7, "gap_slope_with_log_volume_eV": -0.47, "least_direct_gap_slope_with_log_volume_eV": -1.88, "hydrostatic_bulk_modulus_GPa": 81.6}, "measured": ["Measured on Li2O2 (P63/mmc): bulk modulus 94.77 GPa (powder, synchrotron XRD in a diamond anvil cell to 57 GPa)."], "structure": {"cell": {"a": 5.306, "b": 3.955, "c": 6.134}, "sites": [["Li", "4c", 0.0693, 0.25, 0.1373], ["Li", "4c", 0.0981, 0.25, 0.6104], ["O", "8d", 0.2489, 0.5588, 0.3765]], "relaxed_in": "r²SCAN", "starting_structure": "a calculated one from the Alexandria database"}, "ground_state": {"method": "r²SCAN", "program": "dft", "energy_above_hull_meV_per_atom": 15, "band_gap_eV": 2.68, "magnetic_order": "none"}, "notes_on_the_results": {"notes": ["With 2% less and more volume (steps of 0.02 in ln V), and the shape and atoms relaxed, the pressure changes by +1.70 and −1.56 GPa, which is a bulk modulus of 81.6 GPa. Each 1% of volume changes a by 0.35%, b by 0.31% and c by 0.33%.", "The r²SCAN gap changes by +9 meV when squeezed and by −9 meV when stretched, so dE/d ln V is −0.47 eV and dE/dP is 5.7 meV per GPa.", "The least direct gap changes by +38 meV when squeezed and by −37 meV when stretched, so its dE/d ln V is −1.88 eV and its dE/dP is 23.1 meV per GPa.", "A slope of under 1 eV in the volume is within the method's error, so even its sign is unsure.", "The remaining notes are on the crystal's structure and ground state.", "The crystal lies 15 meV per atom above another structure of this formula, one from the Materials Project in space group P6_3/mmc."]}, "run_times": {"this_property": ["r²SCAN relaxation in a fixed cell, 6 runs (16 atoms, 280 k-points): from 5 s (1 step) to 11 s (4 steps) on 16 vCPUs (AMD EPYC), summing to 52 s.", "r²SCAN single point with band energies, 3 runs (16 atoms, 72 k-points): from 8 s (bands at 54 k-points) to 9 s (bands at 56 k-points) on 4 vCPUs (AMD EPYC), summing to 26 s.", "Together these used 16 vCPU-minutes."]}}